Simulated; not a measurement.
{"material": "amorphous Al₇₅Y₂₅ oxide", "nominal_atomic_percent": {"Al": 30.0, "O": 60.0, "Y": 10.0}, "how_its_cells_were_made": "The learned potential PET-MAD-S 1.6 cooled 6 melts of about 100 atoms (starting temperature 3300 to 3900 K) at 72 to 85 K/ps, with its pressure corrected to DFT's, to 45% of their starting temperature, and then to 300 K in a few ps. VASP, in r²SCAN+rVV10 without spin, then relaxed each glass's atoms and volume at 0 K. Springs kept the hot anions from pairing. So fast a quench leaves more disorder than a real glass has, and the composition may really crystallise or unmix.", "cell": "Number 6 of 6. One cell's values scatter about the glass's.", "atoms_in_the_cell": {"Al": 30, "O": 60, "Y": 10}, "structure": {"method": "A learned potential's quench, last relaxed in r²SCAN+rVV10 by our DFT code.", "cubic_cell_side_angstrom": 10.488, "positions_angstrom": {"Al": [[8.21, 10.26, 10.19], [6.89, 8.12, 9.66], [1.72, 6.73, 9.5], [9.99, 5.13, 4.59], [2.04, 7.6, 1.41], [5.86, 0.88, 0.51], [2.93, 1.3, 1.42], [4.61, 3.93, 5.29], [8.44, 2.6, 5.2], [9.42, 7.39, 9.03], [8.19, 2.51, 9.5], [7.45, 5.38, 3.9], [6.07, 2.38, 7.17], [4.08, 1.05, 5.51], [1.5, 7.27, 4.29], [4.71, 9.89, 3.16], [3.41, 7.09, 6.81], [7.03, 7.94, 2.21], [0.0, 3.96, 7.99], [5.23, 3.41, 9.78], [0.83, 1.63, 4.94], [1.87, 4.0, 2.99], [1.99, 4.61, 5.5], [1.51, 9.84, 3.37], [9.64, 8.63, 1.49], [8.65, 7.91, 4.71], [0.24, 6.67, 6.8], [2.02, 9.87, 6.63], [2.92, 2.29, 7.86], [4.91, 6.5, 9.23]], "O": [[2.57, 0.44, 8.25], [1.37, 1.47, 0.58], [6.81, 6.19, 2.28], [8.77, 3.69, 8.19], [9.08, 6.65, 7.4], [3.04, 10.42, 2.66], [2.84, 7.39, 3.0], [10.18, 7.09, 5.08], [6.3, 10.07, 9.65], [3.45, 8.83, 7.08], [4.7, 2.31, 4.53], [9.86, 1.79, 5.85], [0.38, 9.97, 7.2], [0.76, 8.53, 2.39], [1.17, 3.26, 4.48], [5.92, 4.48, 3.99], [5.98, 7.46, 8.02], [5.74, 0.45, 2.27], [5.58, 8.37, 3.12], [9.04, 1.02, 9.0], [1.13, 2.64, 8.38], [3.33, 4.68, 4.2], [4.08, 0.63, 0.25], [1.68, 8.98, 4.9], [2.99, 2.98, 2.0], [7.7, 8.69, 0.78], [5.7, 5.01, 9.35], [1.97, 6.54, 6.0], [4.76, 10.07, 4.91], [0.69, 7.54, 8.3], [4.56, 1.5, 7.14], [10.15, 7.35, 0.32], [1.1, 5.54, 3.85], [5.59, 2.74, 0.83], [3.3, 6.5, 8.5], [7.94, 6.51, 9.69], [9.04, 5.38, 3.13], [8.63, 8.32, 2.99], [6.48, 2.47, 8.88], [2.31, 0.92, 5.65], [3.08, 3.64, 6.52], [5.22, 7.72, 10.42], [8.46, 4.38, 5.29], [0.49, 0.75, 3.46], [0.35, 4.82, 6.41], [8.26, 2.33, 3.46], [7.96, 9.19, 5.64], [0.51, 3.88, 1.81], [8.93, 3.38, 0.33], [3.59, 3.11, 9.3], [7.29, 6.8, 4.96], [7.31, 1.66, 6.2], [8.5, 8.95, 8.89], [2.24, 6.01, 0.61], [5.81, 4.01, 6.62], [7.66, 1.23, 0.59], [0.6, 5.15, 9.22], [9.79, 10.19, 0.69], [2.26, 8.48, 10.34], [4.59, 6.71, 5.58]], "Y": [[0.7, 0.28, 9.35], [4.03, 9.51, 9.31], [8.86, 0.1, 6.98], [9.72, 1.86, 1.79], [4.69, 6.29, 3.34], [1.79, 3.71, 0.0], [9.14, 5.38, 0.95], [7.35, 5.37, 7.63], [5.91, 8.42, 5.89], [6.16, 2.51, 2.89]]}}, "density": {"method": "The volume that VASP's r²SCAN+rVV10 gave after the learned potential's quench.", "known_error": "It was 4% from the measured density (root mean square) in 45 oxide glasses and dense films.", "g_per_cm3": 3.83}, "thermal_conductivity": {"method": "Calculated by the harmonic theory of Allen and Feldman, in r²SCAN+rVV10 without spin, by our plane-wave PAW DFT code. That relaxed the cell's atoms again at its volume, to 0.003 eV/Å, and found its force constants by perturbation theory, at 500 eV and Γ. They were interpolated to 4×4×4 wavevectors, with the long-ranged forces of the Born charges. A mode's diffusivity sums its couplings to the others by the heat flux, and we gave that sum's delta function a Gaussian's standard deviation of 1.4 meV, which is four spacings of the lower half of the modes. The modes have Bose–Einstein statistics, and the structure is frozen at every temperature. Anharmonicity, the long free paths of sound waves, any electrons' heat and a film's interfaces are left out.", "known_error": "It usually reads low, and it failed its check on films. For about 55 bulk oxide glasses at room temperature, it gave a median 0.8 of the measured value, and 0.65 to 1.1 for eight in ten. About a quarter of those were measured as diffusivities, which we multiplied by our own heat capacities. For 19 oxide and nitride films the median was 0.8 too, but that range was 0.5 to 1.6, and it predicted the changes between one laboratory's films no better than assuming none. In–Zn and In–Ga–Zn oxides read 0.45 to 0.75, and no oxide of Hf or Zr could be checked. Other temperatures are nearly unchecked, and the cold values can be much lower still, as Si₃N₄'s was at 100 K.", "at_300_k_w_per_m_k": 1.17, "along_x_y_and_z_at_300_k_w_per_m_k": [1.3, 1.1, 1.11], "by_temperature_w_per_m_k": {"100 K": 0.472, "150 K": 0.726, "200 K": 0.92, "250 K": 1.06, "300 K": 1.17, "400 K": 1.3, "500 K": 1.38, "600 K": 1.42}}, "dielectric_response": {"method": "Perturbation theory in r²SCAN+rVV10 by our DFT code, on a shifted 2×2×2 mesh, with the ions' part from the harmonic modes at Γ. One soft mode can dominate that part in a cell.", "known_error": "These weren't themselves checked against measurements. In 356 oxide cells both constants were a median 2% above those of a method in VASP, whose static constant erred by about 25% against measured oxides. That one was 1.6 to 1.8 times too high for five of nine films with much La or Zr, and only 0.4 to 0.6 of the four highest measured constants, those of Nb₂O₅, SrTa₂O₆, LaLuO₃ and a bismuth borate.", "electronic_dielectric_constant": 3.13, "static_dielectric_constant": 13.9, "mean_born_charges_e": {"Al": 2.78, "O": -1.99, "Y": 3.62}}, "run_times": ["r²SCAN+rVV10 relaxation, perturbation theory with a field and Allen–Feldman sums in our DFT code (100 atoms): 420 s on 16 vCPUs (AMD EPYC)."]}